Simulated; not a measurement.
{"formula": "HgFe2Br8", "space_group": "C2/m", "property": "altermagnetism and spin splitting", "method": {"name": "r²SCAN+U+rVV10 (U = 2.5 eV on Fe)", "program": "dft", "known_error": "Its classing of a given order agreed with a second analysis for all 137 antiferromagnets in our tests, so it is as sure as the calculated order and structure."}, "notes": ["These values belong to the calculated collinear order, which may well not be the real one, and another order would have others.", "In the calculated order, spins are opposed in all of the Fe–Fe pairs at 4.72 Å and in none at 5.02 Å. The real crystal's pattern can be another.", "The values leave out spin–orbit coupling.", "The remaining notes are on the crystal's structure and ground state.", "In our tests on five chlorides and bromides, the gap in r²SCAN with a U was up to 1.5 eV too narrow.", "r²SCAN+U+rVV10 can choose the wrong magnetic order, or give one to a crystal that really has none."], "caution": "The crystal's structure or ground state is in some doubt; see the notes after the results.", "values": {"is_altermagnet": false, "largest_spin_moment_within_a_sphere_μB": 3.85}, "structure": {"cell": {"a": 13.667, "b": 7.838, "c": 6.429, "beta": 93.15}, "sites": [["Hg", "2a", 0, 0, 0], ["Fe", "4i", 0.1771, 0, 0.6254], ["Br", "4i", 0.1781, 0, 0.2577], ["Br", "4i", 0.338, 0, 0.7494], ["Br", "8j", 0.088, 0.2401, 0.7477]], "relaxed_in": "r²SCAN+U+rVV10 (U = 2.5 eV on Fe)", "starting_structure": "a calculated one from the Open Quantum Materials Database"}, "ground_state": {"method": "r²SCAN+U+rVV10", "program": "dft", "energy_above_hull_meV_per_atom": 58, "magnetic_order": "antiferromagnetic"}, "notes_on_the_results": {"notes": ["It isn't an altermagnet, since a translation takes one spin's atoms to the other's, which makes the two spins' bands the same at every k-point. None of the orders that were searched is one.", "The remaining notes are on the crystal's structure and ground state.", "The crystal's relaxation moved far from the starting structure."]}}